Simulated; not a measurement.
{"formula": "Li2AgBr2Cl", "space_group": "Cmc2_1", "property": "band gap", "method": {"name": "HSE06, without phonons or spin–orbit coupling, but for the values that name the coupling", "program": "dft"}, "values": {"band_gap_eV": 4.61, "gap_type": "direct", "valence_top_at": "Γ", "conduction_bottom_at": "Γ", "least_direct_gap_eV": 4.61, "band_gap_with_spin_orbit_eV": 4.57}, "structure": {"cell": {"a": 12.265, "b": 7.172, "c": 6.703}, "sites": [["Li", "8b", 0.1614, 0.1735, 0], ["Ag", "4a", 0, 0.3322, 0.4819], ["Br", "8b", 0.1752, 0.1543, 0.6274], ["Cl", "4a", 0, 0.321, 0.0939]], "relaxed_in": "r²SCAN+rVV10", "starting_structure": "a calculated one from the Alexandria database"}, "ground_state": {"method": "r²SCAN+rVV10", "program": "dft", "energy_above_hull_meV_per_atom": 61, "band_gap_eV": 3.62, "magnetic_order": "none"}, "notes_on_the_results": {"notes": ["The gap with spin–orbit coupling is HSE06's, less the 0.04 eV that the coupling takes from the gap in r²SCAN on this structure."], "on_the_method": {"known_error": "In our tests on ten ionic halides to which it gave 4 to 6 eV, HSE06 was 1.1 to 2.6 eV narrower than the measured band gap."}}, "run_times": {"this_property": ["HSE06 single point with band energies (12 atoms, 3×3×3 k-mesh, bands at 6 k-points): 16 s on 16 vCPUs (Intel Xeon).", "r²SCAN single point, 2 runs (12 atoms): 36 s (128 k-points) and 58 s (36 k-points) on 4 vCPUs (Intel Xeon).", "r²SCAN single point with band energies, 2 runs (12 atoms, 36 k-points): 13 s (bands at 4 k-points) and 30 s (bands at 57 k-points) on 4 vCPUs (Intel Xeon).", "r²SCAN+SOC single point with band energies (12 atoms, 36 k-points, with a search for the band edges over many further k-points): 56 s on 16 vCPUs (Intel Xeon).", "Together these used 28 vCPU-minutes.", "Of these, the runs added for a study of the band edges with spin–orbit coupling (methods run: r²SCAN, r²SCAN+SOC) used 24 vCPU-minutes.", "A calculation may also rest on runs that weren't added for it."]}}